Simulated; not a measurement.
{"formula": "Mg2Cd2Te3Se", "space_group": "C2", "property": "Seebeck coefficient against doping and temperature", "of": {"carriers": "holes"}, "method": {"name": "Boltzmann equation at a constant relaxation time, on HSE06's bands with spin–orbit coupling, as our own script fitted them to its levels and r²SCAN's", "program": "The DFT code and BoltzTraP2 26.3.1"}, "notes": ["BoltzTraP2 interpolated the bands from 271 k-points that symmetry leaves distinct, and misses further points near the edges by about 1 meV.", "Each mass is that of one parabolic band with as many holes and the same conductivity or Seebeck coefficient.", "The values without an axis are for grains of all orientations side by side. In so low a symmetry the axes are the conductivity's principal ones, which are found anew at each doping and temperature.", "While one sign of carrier conducts, the coefficient depends on how the relaxation time changes with energy, and not on its length. The second set of values has scattering in proportion to the density of states, which in doped crystals missed measurements by more, nearly always falling short, and sometimes had the wrong sign.", "The highest power factor is sought among the dopings of 10¹⁷ to 10²¹ per cm³ that give the coefficient the carriers' own sign, and leave the Fermi level within 0.5 eV of the gap.", "Doping only moves the Fermi level in the static crystal's bands, which is crude at 10²¹ per cm³. Phonon drag and polarons are left out, and whether the crystal can be so doped or so heated isn't calculated.", "The remaining notes are on the crystal's structure and ground state.", "The gap in r²SCAN+rVV10 is typically 20 to 30% too narrow, by our tests.", "With spin–orbit coupling a gap in r²SCAN+rVV10 is usually too narrow, so it needn't be nearer the real one than the gap without."], "caution": "Some of these results are doubtful; see the notes after them.", "structure": {"cell": {"a": 14.217, "b": 6.359, "c": 6.354, "beta": 116.51}, "sites": [["Mg", "4c", 0.1182, 0, 0.3837], ["Cd", "4c", 0.1219, 0.5252, 0.8632], ["Te", "2a", 0, 0.2572, 0], ["Te", "4c", 0.2498, 0.2652, 0.7406], ["Se", "2b", 0, 0.77, 0.5]], "relaxed_in": "r²SCAN+rVV10", "starting_structure": "a calculated one from the Open Quantum Materials Database"}, "values": {"net_doping_per_cm3": [1e+18, 1e+19, 1e+20, 1e+21], "seebeck_coefficient_microvolt_per_K": {"300 K": [483, 294, 142, 45], "600 K": [609, 413, 228, 86], "900 K": [673, 476, 283, 116]}, "seebeck_coefficient_with_scattering_by_density_of_states_microvolt_per_K": {"300 K": [373, 190, 77, 16], "600 K": [511, 316, 148, 35], "900 K": [584, 387, 202, 55]}, "seebeck_coefficient_by_axis_microvolt_per_K": {"best conducting": {"300 K": [457, 269, 127, 43], "600 K": [590, 394, 214, 83], "900 K": [661, 463, 273, 114]}, "second": {"300 K": [497, 307, 145, 45], "600 K": [614, 417, 230, 85], "900 K": [674, 476, 283, 113]}, "third": {"300 K": [529, 336, 160, 48], "600 K": [634, 436, 244, 91], "900 K": [689, 491, 296, 121]}}, "conductivity_over_relaxation_time_1e18_per_ohm_m_s": {"300 K": [0.039, 0.37, 3.4, 28], "600 K": [0.033, 0.33, 3.1, 27], "900 K": [0.029, 0.29, 2.9, 24]}, "conductivity_over_relaxation_time_by_axis_1e18_per_ohm_m_s": {"best conducting": {"300 K": [0.058, 0.55, 4.2, 29], "600 K": [0.041, 0.4, 3.7, 28], "900 K": [0.034, 0.34, 3.2, 26]}, "second": {"300 K": [0.035, 0.34, 3.3, 28], "600 K": [0.032, 0.32, 3.1, 27], "900 K": [0.029, 0.29, 2.8, 24]}, "third": {"300 K": [0.023, 0.23, 2.6, 26], "600 K": [0.026, 0.26, 2.6, 25], "900 K": [0.025, 0.25, 2.5, 23]}}, "fermi_level_below_the_valence_band_top_eV": {"300 K": [-0.07, -0.01, 0.07, 0.27], "600 K": [-0.22, -0.1, 0.04, 0.26], "900 K": [-0.39, -0.21, -0.03, 0.23]}, "conductivity_mass_in_electron_masses": {"300 K": [0.73, 0.75, 0.84, 1.0], "600 K": [0.86, 0.86, 0.89, 1.1], "900 K": [0.96, 0.96, 0.98, 1.2]}, "seebeck_mass_in_electron_masses": {"300 K": [0.92, 0.97, 1.2, 1.5], "600 K": [1.2, 1.2, 1.3, 1.5], "900 K": [1.3, 1.3, 1.4, 1.4]}, "highest_power_factor_over_relaxation_time_1e10_W_per_m_K2_s": {"300 K": 7.1, "600 K": 21, "900 K": 35}, "doping_at_that_power_factor_per_cm3": {"300 K": 2e+20, "600 K": 5e+20, "900 K": 6e+20}, "seebeck_coefficient_at_that_power_factor_microvolt_per_K": {"300 K": 108, "600 K": 123, "900 K": 149}, "gap_of_these_bands_eV": 2.1}, "ground_state": {"method": "r²SCAN+rVV10", "program": "dft", "energy_above_hull_meV_per_atom": 42, "magnetic_order": "none"}, "notes_on_the_results": {"notes": ["The bands are r²SCAN's, corrected by a fit to HSE06's own levels at 37 k-points. Near the edges the fit misses a point that is left out of it by about 1 meV, on average.", "The bands have a gap of 2.10 eV, against a gap of 1.81 eV in r²SCAN with spin–orbit coupling.", "Within 0.3 eV of their top, the valence bands have maxima at Γ (one valley) and at Γ (one valley, 0.05 eV lower)."], "on_the_method": {"known_error": "In our only tests with gaps over 1 eV in r²SCAN, on three oxides and TiCoSb, whose gaps reach 2.2 eV, it fell short of all 14 measured coefficients, typically by a third."}}, "run_times": {"this_property": ["r²SCAN single point, 2 runs (8 atoms): 16 s (32 k-points) and 25 s (147 k-points) on 4 vCPUs (Intel Xeon).", "r²SCAN single point with band energies, 2 runs (8 atoms, 32 k-points): 8 s (bands at 5 k-points) and 28 s (bands at 85 k-points) on 4 vCPUs (Intel Xeon 6975P-C).", "r²SCAN+SOC single point with band energies, 8 runs (8 atoms, 32 k-points): from 14 s (bands at 6 k-points) to 59 s (bands at 92 k-points) on 16 vCPUs (AMD EPYC), summing to 4.0 min.", "Gaussian-process model of a hybrid's correction to the bands, 3 runs: 1 to 2 s each on 4 vCPUs (AMD EPYC), summing to 5 s.", "HSE06+SOC single point with band energies, 2 runs (8 atoms, 16 k-points, light settings): 4.0 min (bands at 12 k-points) and 5.4 min (bands at 18 k-points) on 16 vCPUs (AMD EPYC).", "BoltzTraP2, band interpolation and Boltzmann transport (8 atoms, 10 bands, 271 irreducible k-points): 19 s on 4 vCPUs (AMD EPYC).", "BoltzTraP2, band interpolation and search for valleys (8 atoms, 10 bands, 271 irreducible k-points): 16 s on 4 vCPUs (AMD EPYC).", "Together these used 3.7 vCPU-hours."]}}